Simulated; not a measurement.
{"formula": "K2OsBr6", "space_group": "I4/mmm", "property": "lattice thermal conductivity", "of": {"temperature_K": 300}, "method": {"name": "harmonic phonons by finite displacements in r²SCAN+rVV10", "program": "Our DFT code for the forces and phonopy 4.13 for the interpolation, with our own scripts for the force constants and sums", "known_error": "In our tests of r²SCAN, 11 of 136 crystals with a measured structure had an imaginary mode, and in 7 crystals whose lowest mode was at 20i to 73i cm⁻¹, VASP's lay within 9 cm⁻¹ of it."}, "notes": ["The values leave out spin–orbit coupling.", "The remaining notes are on the crystal's structure and ground state.", "The ground state's two gaps alone don't show whether spin–orbit coupling has inverted the bands.", "Without a U, the gap in r²SCAN+rVV10 of a compound with moments on an open d shell can be several times too narrow.", "With spin–orbit coupling a gap in r²SCAN+rVV10 is usually too narrow, unless the bands are inverted, so it needn't be nearer the real one than the gap without.", "The magnetic orders were compared without spin–orbit coupling, which is strong on Os, and can change which is lowest.", "r²SCAN+rVV10 can choose the wrong magnetic order, or give one to a crystal that really has none."], "caution": "Some of these results are doubtful; see the notes after them.", "values": {"conductivity_W_per_m_K": null}, "structure": {"cell": {"a": 7.466, "c": 9.604}, "sites": [["K", "4d", 0, 0.5, 0.25], ["Os", "2a", 0, 0, 0], ["Br", "4e", 0, 0, 0.2553], ["Br", "8h", 0.2373, 0.2373, 0]], "relaxed_in": "r²SCAN+rVV10", "starting_structure": "a measured one from the Crystallography Open Database"}, "ground_state": {"method": "r²SCAN+rVV10", "program": "our DFT code", "energy_above_hull_meV_per_atom": 5, "magnetic_order": "antiferromagnetic", "kind_of_order_is_decided_in_this_method": false}, "notes_on_the_results": {"notes": ["No conductivity was calculated, since the Boltzmann equation needs every phonon to be real.", "There are imaginary modes at 2 of the 4 wavevectors that were calculated. The lowest calculated mode is 29i cm⁻¹ at Γ. It has 98% of its kinetic energy on Br. Br moves furthest. So the crystal would distort at 0 K, unless zero-point motion prevents it. Heat can make such a structure stable, which harmonic phonons can't show.", "The remaining notes are on the crystal's structure and ground state.", "The crystal's relaxation began in space group Fm-3m with 9 atoms in the primitive cell, and didn't keep that symmetry.", "The crystal lies 5 meV per atom above another structure of this formula, one from our own calculations in space group P2_1/c.", "The magnetic order is undecided, since the states that were compared may fill their orbitals differently.", "Against the structure on which the magnetic orders were first compared, the lowest one's relaxation strains the crystal by up to 6.0% and shifts atoms by up to 0.12 Å.", "By the formula's charges, its Os has four 5d electrons, and in an octahedron spin–orbit coupling usually leaves such an ion with no moment (J = 0). So the real crystal may well have no moments on Os, and no order of them. In our tests K₂OsBr₆ and Ba₂YIrO₆ kept their moments even with the coupling, though both are really non-magnetic (Warzanowski et al., doi:10.1103/PhysRevB.108.125120, 2023; and Hammerath et al., arXiv:1707.06027, 2017)."]}, "run_times": {"this_property": ["Our DFT code, r²SCAN+rVV10 single point, 26 runs (spin-polarised): from 22 s (18 atoms, 108 k-points) to 2.7 min (36 atoms, 54 k-points) on 16 vCPUs (AMD EPYC), summing to 39 min.", "Our DFT code, PBEsol+U single point, 5 runs (18 atoms, spin-polarised): from 10 s (3×3×3 k-mesh) to 21 s (72 k-points) on 4 vCPUs (AMD EPYC), summing to 64 s.", "Our DFT code, PBEsol+U single point (18 atoms, 128 k-points, spin-polarised): 16 s on 16 vCPUs (AMD EPYC).", "Our DFT code, PBEsol+U search for the lowest filling of the orbitals, 2 runs (18 atoms, 4 k-points, spin-polarised, light settings): 5 to 33 s each on 4 vCPUs (AMD EPYC).", "Our DFT code, PBEsol+U relaxation (18 atoms, 36 k-points, spin-polarised, 5 steps): 13 s on 16 vCPUs (AMD EPYC).", "Our DFT code, PBEsol+U single point with band energies, 2 runs (18 atoms, 72 k-points, spin-polarised): 16 s (bands at 29 k-points) and 22 s (bands at 47 k-points) on 16 vCPUs (AMD EPYC).", "Our DFT code, PBEsol+U DFPT permittivity and Born charges with their ground state (18 atoms, 54 k-points, further k-points of its own for the field's response, spin-polarised): 85 s on 16 vCPUs (AMD EPYC).", "phonopy, phonon spectrum and thermal properties from given force constants (9 atoms): 3 s on 4 vCPUs (Intel Xeon).", "phonopy, phonon density of states from given force constants (9 atoms): 2 s on 4 vCPUs (Intel Xeon).", "Together these used 11 vCPU-hours."]}}